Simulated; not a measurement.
{"formula": "Sn4As2P", "space_group": "I-42m", "property": "relaxed structure and formation energy", "method": {"name": "r²SCAN+rVV10", "program": "dft"}, "notes": ["A learned potential took the relaxation's first steps, and DFT finished it. No distortion of lower symmetry was looked for, except any that an order of spins or orbitals brings, so the crystal may be unstable against one.", "The values with spin–orbit coupling rest on a further run, with no atom moved. All the others leave it out.", "The hull is built from a list of measured and predicted phases of these elements, in the same method. Most of those were relaxed by a learned potential and then loosely by DFT, which in a few left the potential's cell as it was.", "The states at the Fermi level are averaged over about 0.1 eV.", "Our list of phases has no other structure of this formula, so none was compared."], "structure": {"cell": {"a": 5.801, "c": 11.469}, "sites": [["Sn", "8i", 0.2114, 0.2114, 0.4013], ["As", "4d", 0, 0.5, 0.25], ["P", "2a", 0, 0, 0]], "relaxed_in": "r²SCAN+rVV10", "before_relaxation": {"source": "a calculated one from the Alexandria database", "space_group": "I-42m", "cell": {"a": 5.9, "c": 11.62}, "sites": [["Sn", "8i", 0.214, 0.214, 0.4015], ["As", "4d", 0, 0.5, 0.25], ["P", "2a", 0, 0, 0]]}}, "values": {"formation_energy_eV_per_atom": 0.014, "energy_above_hull_meV_per_atom": 90, "cohesive_energy_eV_per_atom": 3.35, "band_gap_eV": 0.0, "states_at_fermi_level_per_eV_per_atom": 0.53, "unenhanced_sommerfeld_coefficient_mJ_per_K2_per_mol_of_atoms": 1.24, "density_g_per_cm3": 5.64, "volume_Å3_per_atom": 27.57, "magnetic_order": "none", "formation_energy_with_spin_orbit_eV_per_atom": 0.019, "band_gap_with_spin_orbit_eV": 0.0, "states_at_fermi_level_with_spin_orbit_per_eV_per_atom": 0.53, "dimensions_of_bonding": 3, "is_polar": false, "nearest_neighbours_Å": {"Sn–P": 2.62, "Sn–As": 2.71}, "neighbours": {"Sn": "1 P at 2.62 Å, 2 As at 2.71 Å and 2 Sn at 3.34 Å [SnPAs₂, with angles of 99 and 100°]", "As": "4 Sn at 2.71 Å", "P": "4 Sn at 2.62 Å"}, "lowest_mixture_of_other_formulas": [{"formula": "Sn4As3", "space_group": "R-3m", "share_of_atoms": 0.667, "formation_energy_eV_per_atom": -0.087, "structure_is_from": "the Materials Project"}, {"formula": "SnP", "space_group": "P-3", "share_of_atoms": 0.286, "formation_energy_eV_per_atom": -0.064, "structure_is_from": "our own calculations"}, {"formula": "Sn", "share_of_atoms": 0.048}], "energy_above_that_mixture_meV_per_atom": 90}, "notes_on_the_results": {"notes": ["Through its 2 As and 1 P, Sn shares corners with 9 Sn (Sn–P/As–Sn 100 to 129°).", "The formation energy is relative to grey Sn, grey As and black P (measured enthalpies usually start from red P or else from white P, which lies higher).", "No lower state came from starting with parallel or opposed spins."], "on_the_method": {"known_error": "On compounds with a large volume per atom in our tests, it missed measured formation enthalpies by 0.06 eV per atom and volumes by 1.7% on average. Its competing phases and elements may have used any of our builds. Put on one zero, their energies agreed within 0.13 meV per atom in nine of ten, but about one magnetic run in fifty ended in another state."}}, "run_times": {"relaxation_and_ground_state": ["The learned potential PET-MAD, first guess at the structure, which DFT may not use (7 atoms): 13 s on 4 vCPUs (AMD EPYC).", "r²SCAN+rVV10 single point, 7 runs (7 atoms): from 8 s (200 k-points, light settings) to 17 s (200 k-points, spin-polarised, light settings) on 4 vCPUs, summing to 93 s.", "r²SCAN+rVV10 single point, 4 runs (14 atoms, spin-polarised, light settings): from 7 s (100 k-points) to 11 s (108 k-points) on 16 vCPUs (AMD EPYC), summing to 36 s.", "r²SCAN+rVV10 relaxation (7 atoms, 200 k-points, 6 steps): 12 s on 16 vCPUs (AMD EPYC).", "r²SCAN+rVV10 single point with band energies (7 atoms, 245 k-points, bands at 105 k-points): 9 s on 16 vCPUs (AMD EPYC).", "r²SCAN+rVV10 single point with density of states (7 atoms, 5×5×5 k-mesh, 10×10×10 k-mesh for the density of states): 18 s on 4 vCPUs (AMD EPYC).", "r²SCAN+rVV10+SOC single point with density of states (7 atoms, 5×5×5 k-mesh, 10×10×10 k-mesh for the density of states): 19 s on 16 vCPUs (AMD EPYC).", "Together these used 29 vCPU-minutes."]}}